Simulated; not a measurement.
{"formula": "MnSn3(PO4)4", "space_group": "Pm", "property": "orbital make-up of the electronic states", "method": {"name": "r²SCAN+U (U = 1.7 eV on Mn), with Löwdin's projections of the states", "program": "our DFT code", "known_error": "In our tests on eleven compounds of Cr to Ni, VASP's U, which acts on other orbitals than our DFT code's, gave the d states 1 to 9 points more of the valence edge, in one made the lowest empty state another band's, and moved the d states' centre up by up to 0.4 eV and the anion's p down by up to 0.6 in the five where those were compared, while another choice of orbitals often changes a share by 10 to 60% of itself."}, "notes": ["Our DFT code projects the states on free atoms' orbitals, made orthogonal by Löwdin's method, and our own script averages over energy, so counts and shares are approximate.", "A shell's centre is the mean energy of the middle 80% of its filled states, over all its element's atoms, and its marks are the means around their 10% and 90% points. Its count includes its share of the bonds, so a formally empty shell has one too.", "What a shell has below the lowest energy that is counted, as in the 2s bands of N, O and F, is left out, so its count can be short.", "Energies are from the valence-band top, and states are counted down to −12 eV, or −17 for Sn 5s. A shell may have gaps between its marks, so its centre is a mean and needn't be a level. Weight in a distant band can pull a mark far out, and the centre too.", "The U lowers the filled states of the shell that it acts on and raises the empty ones, so these figures depend on its size.", "The shares of the highest filled and the lowest empty state are means over any states that are degenerate with them. Those within 0.3 eV can differ, since a flatter band nearby can outweigh that state.", "The rest of the states lies in shells that aren't named, such as most elements' outer s, or in no orbital, as between the atoms. Most metals' empty p shells aren't projected on, so their neighbours' counts and shares take in part of that weight.", "These states are calculated without spin–orbit coupling, which would split Sn 5p.", "The remaining notes are on the crystal's structure and ground state.", "In our tests on oxides of divalent Mn or Ni, the gap in r²SCAN with a U was mostly too narrow, by up to 1.8 eV.", "r²SCAN+U can choose the wrong magnetic order, or give one to a crystal that really has none."], "structure": {"cell": {"a": 5.027, "b": 6.075, "c": 10.253, "beta": 89.97}, "sites": [["Mn", "1a", 0.0213, 0, -0.0004], ["Sn", "1a", 0.3587, 0, 0.4864], ["Sn", "1b", 0.5253, 0.5, 0.0615], ["Sn", "1b", 0.8657, 0.5, 0.5604], ["P", "1a", 0.5523, 0, 0.1876], ["P", "1a", 0.7713, 0, 0.6761], ["P", "1b", 0.0967, 0.5, 0.8861], ["P", "1b", 0.3445, 0.5, 0.3522], ["O", "1a", 0.0462, 0, 0.6095], ["O", "1a", 0.2576, 0, 0.1679], ["O", "1a", 0.6222, 0, 0.3351], ["O", "1a", 0.7992, 0, 0.8209], ["O", "1b", 0.1446, 0.5, 0.7433], ["O", "1b", 0.2606, 0.5, 0.208], ["O", "1b", 0.6413, 0.5, 0.3644], ["O", "1b", 0.7955, 0.5, 0.9175], ["O", "2c", 0.24, 0.3037, 0.9573], ["O", "2c", 0.2113, 0.2967, 0.42], ["O", "2c", 0.5975, 0.192, 0.616], ["O", "2c", 0.6952, 0.2004, 0.1195]], "relaxed_in": "r²SCAN+U (U = 1.7 eV on Mn)", "starting_structure": "a calculated one from the Alexandria database"}, "values": {"filled_shells": {"Mn 3d": {"electrons_per_atom": 5.1, "centre_eV": -3.05, "lower_mark_eV": -5.6, "upper_mark_eV": -1.4}, "Sn 5s": {"electrons_per_atom": 1.1, "centre_eV": -6.27, "lower_mark_eV": -11.3, "upper_mark_eV": -0.3}, "Sn 5p": {"electrons_per_atom": 0.9, "centre_eV": -6.92, "lower_mark_eV": -9.9, "upper_mark_eV": -4.0}, "P 3p": {"electrons_per_atom": 1.1, "centre_eV": -7.14, "lower_mark_eV": -8.7, "upper_mark_eV": -4.5}, "O 2p": {"electrons_per_atom": 5.0, "centre_eV": -5.0, "lower_mark_eV": -8.6, "upper_mark_eV": -2.6}}, "shares_within_0.3_eV_of_the_valence_band_top_percent": {"Sn 5s": 47, "O 2p": 43, "Sn 5p": 2, "P 3p": 1, "the rest": 6}, "shares_within_0.3_eV_of_the_conduction_band_bottom_percent": {"Sn 5s": 50, "O 2p": 18, "P 3p": 6, "Sn 5p": 3, "Mn 3d": 1, "the rest": 23}, "shares_of_the_highest_filled_state_percent": {"Sn 5s": 48, "O 2p": 45, "Sn 5p": 1, "P 3p": 1, "the rest": 5}, "shares_of_the_lowest_empty_state_percent": {"Sn 5s": 51, "O 2p": 16, "P 3p": 6, "Sn 5p": 2, "the rest": 25}}, "ground_state": {"method": "r²SCAN+U", "program": "our DFT code", "energy_above_hull_meV_per_atom": 100, "magnetic_order": "antiferromagnetic"}, "run_times": {"this_property": ["Our DFT code, r²SCAN+U single point with density of states (48 atoms, 48 k-points, 384-point k-mesh for the density of states, spin-polarised): 7.1 min on 16 vCPUs (AMD EPYC)."]}}